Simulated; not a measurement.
{"formula": "LaFe4Sb12", "space_group": "Im-3", "property": "vacancy", "of": {"defect": "Sb vacancy", "charge": 0}, "method": {"name": "r²SCAN supercell, relaxed in a fixed cell", "program": "dft", "known_error": "In 25 pure metals the vacancy's energy was 0.3 eV from the measured one on average and up to 1.1 eV off; no alloy or metallic compound was checked, and of magnetic compounds only two oxides, whose O vacancies were 0.3 and 0.9 eV too high."}, "notes": ["The values leave out spin–orbit coupling.", "The remaining notes are on the crystal's structure and ground state.", "r²SCAN puts the magnetic metals Cr, Fe and Co too low in energy beside many of their compounds, so one that has been made can seem unstable, most of all where that element is among its competing phases.", "r²SCAN can give a metal moments that are too large, or that the real one lacks, and can choose the wrong order."], "structure": {"cell": {"a": 9.173}, "sites": [["La", "2a", 0, 0, 0], ["Fe", "8c", 0.25, 0.25, 0.25], ["Sb", "24g", 0, 0.1614, 0.3364]], "relaxed_in": "r²SCAN", "starting_structure": "a calculated one from the Materials Project"}, "values": {"formation_energy_with_its_atom_put_in_its_element_eV": null, "element_as": null, "change_of_net_moment_muB": null}, "ground_state": {"method": "r²SCAN", "program": "dft", "energy_above_hull_meV_per_atom": 46, "magnetic_order": "antiferromagnetic"}, "notes_on_the_results": {"notes": ["Its energy isn't settled. It changes the moments of atoms over 5.1 Å away by up to 1.2 μB, so the supercell has left the crystal's magnetic state. In a supercell of 68 atoms that repeats every 13.0 Å, the calculation gave 2.12 eV for the vacancy, against rhombohedral Sb (space group R-3m). A lone vacancy's energy in this crystal may be very different, so nothing here counts as a value. A learned potential (PET-OMat) gave DFT its first guess."]}, "run_times": {"this_property": ["The learned potential PET-OMat, relaxations of a supercell with a vacancy (67 atoms, 1 defect position): 33 s on 16 vCPUs (AMD EPYC).", "r²SCAN relaxation in a fixed cell, 2 runs (16 k-points, spin-polarised): 7.4 min (68 atoms, 5 steps) and 18 min (67 atoms, 8 steps) on 16 vCPUs (Intel Xeon).", "r²SCAN single point, 3 runs (spin-polarised): from 31 s (34 atoms, 32 k-points) to 11 min (67 atoms, 16 k-points) on 16 vCPUs (Intel Xeon), summing to 14 min.", "r²SCAN single point (67 atoms, 5×5×5 k-mesh, spin-polarised): 29 min on 32 vCPUs (Intel Xeon).", "Together these used 26 vCPU-hours.", "Its runs, timed or not, include those on the perfect crystal, but not any shared ones behind its element's energy."]}}